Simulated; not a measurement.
{"formula": "KMo3O6(PO4)2", "space_group": "P2_1/m", "property": "relaxed structure and formation energy", "method": {"name": "r²SCAN+U (U = 2.7 eV on Mo)", "program": "dft", "known_error": "On oxides and halides with a U in our tests, it missed measured formation enthalpies by 0.03 eV per atom and volumes by 1% on average. Its competing phases and elements may have used any of our builds. Put on one zero, their energies agreed within 0.13 meV per atom in nine of ten, but about one magnetic run in fifty ended in another state."}, "notes": ["A learned potential took the relaxation's first steps, and DFT finished it. No distortion of lower symmetry was looked for, except any that an order of spins or orbitals brings, so the crystal may be unstable against one.", "The hull is built from a list of measured and predicted phases of these elements, in the same method. Most of those were relaxed by a learned potential and then loosely by DFT, which in a few left the potential's cell as it was.", "The energies of the metals with a U, and of O₂, F₂ and Cl₂, each have a shift that is fitted to measured formation enthalpies.", "A label such as Mo1 counts that element's sites, in the structure's order.", "The formation energy is relative to bcc K, Mo's fitted energy, black P (measured enthalpies usually start from red P or else from white P, which lies higher) and O₂'s fitted energy.", "Our list of phases has no other structure of this formula, so none was compared.", "The gap in r²SCAN+U may be too narrow, but a U on Mo or W can also open a gap in a crystal that is really a metal.", "r²SCAN+U can choose the wrong magnetic order, or give one to a crystal that really has none.", "A U can give moments to a compound with one d electron that really has none, as it does the metal SrVO₃, and VO₂, whose ions really pair."], "caution": "Some of these results are doubtful; see the notes after them.", "structure": {"cell": {"a": 8.719, "b": 6.411, "c": 10.644, "beta": 111.52}, "sites": [["K", "2e", 0.0133, 0.25, 0.2485], ["Mo", "2e", 0.3405, 0.25, 0.8781], ["Mo", "2e", 0.7339, 0.25, 0.5084], ["Mo", "2e", 0.747, 0.25, 0.83], ["P", "2e", 0.3538, 0.25, 0.5634], ["P", "2e", 0.3887, 0.25, 0.1992], ["O", "2e", 0.2902, 0.25, 0.6796], ["O", "2e", 0.4517, 0.25, 0.0821], ["O", "2e", 0.5356, 0.25, 0.3323], ["O", "2e", 0.5419, 0.25, 0.6154], ["O", "2e", 0.5675, 0.25, 0.8853], ["O", "2e", 0.8494, 0.25, 0.7047], ["O", "2e", 0.888, 0.25, 0.4508], ["O", "2e", 0.9131, 0.25, 0.9733], ["O", "4f", 0.2255, 0.0344, 0.872], ["O", "4f", 0.2769, 0.0601, 0.1895], ["O", "4f", 0.2832, 0.0605, 0.4724]], "relaxed_in": "r²SCAN+U (U = 2.7 eV on Mo)", "before_relaxation": {"source": "a measured one from the Crystallography Open Database", "space_group": "P2_1/m", "cell": {"a": 8.599, "b": 6.392, "c": 10.602, "beta": 111.65}, "sites": [["K", "2e", 0.0159, 0.25, 0.2517], ["Mo", "2e", 0.3401, 0.25, 0.8801], ["Mo", "2e", 0.7336, 0.25, 0.5097], ["Mo", "2e", 0.7488, 0.25, 0.8298], ["P", "2e", 0.353, 0.25, 0.565], ["P", "2e", 0.388, 0.25, 0.2002], ["O", "2e", 0.2896, 0.25, 0.6801], ["O", "2e", 0.4544, 0.25, 0.0843], ["O", "2e", 0.5373, 0.25, 0.3344], ["O", "2e", 0.5438, 0.25, 0.6169], ["O", "2e", 0.571, 0.25, 0.8876], ["O", "2e", 0.8539, 0.25, 0.7049], ["O", "2e", 0.8904, 0.25, 0.4533], ["O", "2e", 0.9165, 0.25, 0.9731], ["O", "4f", 0.2219, 0.037, 0.8719], ["O", "4f", 0.2748, 0.0619, 0.1904], ["O", "4f", 0.283, 0.0597, 0.4735]]}}, "values": {"formation_energy_eV_per_atom": -2.21, "energy_above_hull_meV_per_atom": 0, "band_gap_eV": 1.93, "gap_is_direct": false, "least_direct_gap_eV": 2.08, "density_g_per_cm3": 3.68, "volume_Å3_per_atom": 13.84, "magnetic_order": "ferromagnetic", "kind_of_order_is_decided_in_this_method": false, "net_moment_μB_per_formula_unit": 1.0, "dimensions_of_bonding": 3, "is_polar": false, "nearest_neighbours_Å": {"P–O": 1.52, "Mo–O": 1.67, "K–O": 2.71}, "neighbours": {"K": "10 O (8 at 2.71 to 2.93 and 2 at 3.39 Å)", "Mo1": "5 O (2 at 1.70 and 3 at 1.95 to 2.03 Å, the nearest two 109° apart) [distorted MoO₅ trigonal bipyramid]", "Mo2": "6 O (1 at 1.67, 4 at 1.96 to 2.03 and 1 at 2.35 Å) [MoO₆ octahedron, uneven bonds, angles 70 to 103°]", "Mo3": "6 O (5 at 1.67 to 2.00 and 1 at 2.33 Å) [MoO₆ octahedron, uneven bonds, angles 72 to 105°]", "P1 and P2": "4 O at 1.52 to 1.54 Å", "O1, O2 and O3": "1 P at 1.52 to 1.54 Å and 1 Mo at 1.99 to 2.03 Å (P–O–Mo 134 to 179°)", "O4": "1 P at 1.53 Å and 2 Mo at 2.33 and 2.35 Å", "O5": "2 Mo at 1.86 and 1.95 Å (161° apart)", "O6": "2 Mo at 1.86 and 1.96 Å (125° apart) and 2 K at 3.39 Å", "O7, O8 and O9": "1 Mo at 1.67 to 1.70 Å and 1 K at 2.71 to 2.75 Å", "O10 and O11": "1 P at 1.53 to 1.54 Å, 1 Mo at 2.00 to 2.01 Å (P–O–Mo 138 to 146°) and 1 K at 2.87 to 2.93 Å"}, "shortest_distances_of_other_pairs_Å": {"Mo–Mo": 3.38, "K–P": 3.5}, "lowest_mixture_of_other_formulas": [{"formula": "KMo2O2(PO4)(P2O7)", "space_group": "C2/c", "share_of_atoms": 0.475, "formation_energy_eV_per_atom": -2.345, "structure_is_from": "the Materials Project"}, {"formula": "K3Mo12O36(PO4)", "space_group": "Pn-3m", "share_of_atoms": 0.382, "formation_energy_eV_per_atom": -2.034, "structure_is_from": "the Materials Project"}, {"formula": "Mo2O3(PO4)2", "space_group": "Pnma", "share_of_atoms": 0.102, "formation_energy_eV_per_atom": -2.151, "structure_is_by_analogy": true}, {"formula": "KMoO2(PO4)", "space_group": "Fddd", "share_of_atoms": 0.041, "formation_energy_eV_per_atom": -2.291, "structure_is_from": "the Materials Project"}], "energy_above_that_mixture_meV_per_atom": -6}, "measured": ["Measured at an unlisted temperature: a = 8.599 Å, b = 6.392 Å, c = 10.602 Å and β = 111.65° (Guesdon et al., Journal of Solid State Chemistry, 1994; COD 1001620). The relaxed volume is 2.2% larger. In the measured cell, the relaxed fractional coordinates put every atom within 0.04 Å of its measured place.", "Measured: volume 13.54 Å³/atom (diffraction)."], "notes_on_the_results": {"notes": ["Another state ties with parallel spins, which are shown by convention.", "The lowest orders that were compared lie within 1 meV per magnetic atom of each other, so in this method the crystal would order only below about 10 K, if at all, unless other pairs of spins couple more strongly.", "Through its 5 O, Mo1 shares corners with 1 Mo (Mo–O–Mo 161°) and 2 P. Through its 6 O, Mo2 shares an edge with 1 Mo, and corners with 4 P. Through its 6 O, Mo3 shares an edge with 1 Mo, and corners with 1 Mo (Mo–O–Mo 161°) and 3 P. Through its 4 O, P1 shares corners with 5 Mo. Through its 4 O, P2 shares corners with 4 Mo. That count leaves out K.", "The relaxed crystal is itself among the listed phases, one from the Materials Project, and the Materials Project or the COD lists a sample in its space group.", "The magnetic order is undecided, since the lowest states are too close to rank with confidence.", "The gap depends on the order: in r²SCAN+U and on the same k-points, another state, with opposed spins and no net moment, has a gap that is 0.14 eV wider.", "Occupations of the d shells' natural orbitals, out of 1 for each spin, with U = 2.7 eV on Mo: Mo1, 0.43, 0.42, 0.39, 0.37, 0.33 in both spins; Mo2, majority 0.95, 0.41, 0.38, 0.37, 0.32 and minority 0.38, 0.34, 0.31, 0.30, 0.16; Mo3, majority 0.42 × 2, 0.41, 0.38, 0.36 and minority 0.42, 0.40, 0.37, 0.36, 0.31.", "The electrons with a U may settle in several states, and this is the lowest that a search found in this cell.", "The band gap is indirect, from the zone-boundary point k = (0, 0, 0.5) to the zone-boundary point k = (0, 0.5, 0). Both edges of the gap belong to the majority spin. The least direct gap within one spin lies at the zone-boundary point k = (0.5, 0, −0.5). Here k is in the reciprocal axes of the conventional cell."]}, "run_times": {"relaxation_and_ground_state": ["The learned potential PET-MAD, first guess at the structure, which DFT may not use (40 atoms): 17 s on 4 vCPUs (Intel Xeon).", "r²SCAN+U single point, 20 runs (spin-polarised): from 10 s (40 atoms, 12 k-points, light settings) to 2.9 min (80 atoms, 40 k-points) on 16 vCPUs (AMD EPYC), summing to 11 min.", "r²SCAN+U single point (40 atoms, 18 k-points, light settings): 12 s on 4 vCPUs (AMD EPYC).", "r²SCAN+U search for the lowest filling of the orbitals, 2 runs (40 atoms, 9 k-points, spin-polarised, light settings): 33 s to 8.3 min each on 4 vCPUs (AMD EPYC).", "r²SCAN+U relaxation (40 atoms, 24 k-points, spin-polarised, 11 steps): 57 s on 16 vCPUs (AMD EPYC).", "r²SCAN+U single point with band energies, 3 runs (40 atoms, 80 k-points, spin-polarised): from 52 s (bands at 9 k-points) to 71 s (bands at 60 k-points) on 16 vCPUs (AMD EPYC), summing to 3.2 min.", "Together these used 4.7 vCPU-hours."]}}